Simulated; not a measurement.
{"property": "hyperfine couplings of a paramagnetic defect, as ESR and ENDOR would see them", "host": "α-quartz SiO₂", "formula": "SiO2", "defect": "Mg on a site of Si next to S on a site of O", "symbol": "Mg_Si–S_O", "charge": 1, "spin_S": "1/2", "method": "Every coupling is calculated by DFT, and not measured, in the plane-wave PAW program VASP 6.6.1 (a patched build), with the tensors as in Szász, Hornos, Marsman and Gali (Phys. Rev. B 88, 075202). Each is under its method's name: the screened hybrid HSE06; DD-PBE0, an unscreened hybrid with a share of 1/ε∞ = 0.417 of exact exchange (with ε∞ from r²SCAN in our DFT code); the meta-GGA r²SCAN; or the GGA PBEsol. With less exact exchange a trapped carrier tends to spread further. The cell has 144 sites, on r²SCAN's lattice from our DFT code, with the Γ point alone, a cutoff of 405 eV and the PAW files Mg_pv, O, S_GW and Si_GW. The starting structure and the spin came from an earlier search over sites, shapes and spins, in r²SCAN and HSE06 in our DFT code. HSE06 relaxed it at that spin, aiming at forces under 0.05 eV/Å. Each method was then made self-consistent at that one structure and spin, from HSE06's orbitals. The contact term includes VASP's perturbative term for the core's polarisation at O, which VASP finds with a GGA's potential in every method. It leaves out the frozen core's polarisation at Mg, S and Si. The calculation is scalar-relativistic, with no spin–orbit coupling, and so has no g shift and no orbital term. It has no vibrations either. Nuclear spins, moments and abundances are from EasySpin's table, after Stone (IAEA INDC(NDS)-0658 and 0650).", "lab_check": "For nuclei other than transition-metal guests' own, the method passed its check against 73 measured couplings of 45 centres: HSE06's median error in a coupling's size was 7%, with 65 within 30%. DD-PBE0's was 7%, r²SCAN's 10% and PBEsol's 19%. HSE06's median error in 16 measured quadrupole couplings' sizes was 8%, and 58 of 71 centres had the point group of their source's model. Signs weren't checked, and many of the measured values were read from abstracts or from others' tables. Another 8 measured centres have no finished calculation.", "known_error": "In tests in HSE06 on a few centres, the largest coupling of the atom with the most spin changed by up to 7% in a cell twice as large (5 centres, in SiC, AlN, Si₃N₄ and HfO₂), by up to 3% with a higher cutoff and finer grids (9 centres), and by under 1% when relaxed further (10). In the first two of those tests, weaker couplings changed by up to 11% and 6%. All of those were at the Γ point. For five more centres in smaller cells of InGaZnO₄, In₂O₃ and ZnO, three of them at a mean-value point, the higher cutoff and finer grids changed none by over 4%. In narrower gaps the spin reaches further, and the errors are larger: for Se⁺ in Si, in PBEsol, 512 sites on a mesh changed the nearest Si's coupling by about 20%, and a weaker one by over a factor of two. Each PAW file was tested on a few small radicals or free ions, against all-electron X2C in PySCF in the same functional, with the coupling's operator by our own code. Each isotope below has VASP's error in a for the worst test with s-like spin, and for the worst with pure p or d spin, whose a comes from polarisation alone, where there was such a test. Those errors are percentages of the all-electron HSE06 value, and a positive one lies on the side away from zero. With p or d spin, much of r²SCAN's and PBEsol's difference from HSE06 in a is this error in the core's treatment, so b and the atoms' spins compare the functionals more fairly. The field gradients weren't tested in that way. Quadrupole couplings of B, Zn, Ga, Ge and In may be somewhat off. Searching 61 defects again, with three times the random moves, found a lower state at 7 of their 183 stable charges (4%).", "definitions": "Couplings are for H = S·A·I, with the state's whole spin S, and include the sign of the isotope's magnetic moment. The isotropic part a is the contact term. The axial part b is half of the dipolar principal value of largest size, so an axial tensor has a + 2b along its axis and a − b across it. At g = 2, 28.0 MHz splits a line by 1 mT. Vzz is the electric field gradient's principal value of largest size, and η is |Vxx − Vyy|/|Vzz|. In the methods other than HSE06, b and Vzz are from the principal values whose axes lie nearest to HSE06's. An atom's spin is the net spin, in electrons, of all the space that is nearer to it than to any other atom, so a vacancy's is shared among its neighbours. The parts by angular momentum are those within its PAW sphere, which misses much of a diffuse orbital and can take in some of a neighbour's. Places are in Å from the defect's middle. They and the axes are in the Cartesian frame of the primitive cell below. A small v is a vacancy.", "notes": ["In the search this charge was never the lowest, at any Fermi level in the gap, so it would be seen only out of equilibrium, as after light or irradiation."], "structure_in_HSE06": {"in_words": "One Mg lies between the sites, with 4 O at 1.84 to 2.16 Å. One S lies 0.98 Å from a 2-fold site of O, with 1 O at 1.59 Å and 1 Si at 2.32 Å. A 4-fold site of Si is empty, 2.11 Å from the Mg and 1.46 Å from the S. Those two atoms are 3.45 Å apart.", "atoms_as_element_x_y_z_spin": ["Mg 0.85 1.61 -0.28 0.00", "S -0.64 -1.40 0.51 0.68", "O -0.55 -1.54 -1.07 0.13", "O 1.47 0.00 0.42 0.12", "O -0.90 1.37 -0.77 0.01", "O 2.34 2.80 -1.24 0.00", "O 1.15 3.47 0.78 0.00"]}, "spin_on_all_atoms_by_element": {"HSE06": {"Mg": 0.0, "O": 0.31, "S": 0.68, "Si": 0.01}, "DD-PBE0": {"Mg": 0.0, "O": 0.28, "S": 0.71, "Si": 0.01}, "r²SCAN": {"Mg": 0.0, "O": 0.34, "S": 0.65, "Si": 0.01}, "PBEsol": {"Mg": 0.0, "O": 0.37, "S": 0.61, "Si": 0.02}}, "isotopes": {"³³S": {"I": "3/2", "γ/2π_MHz/T": 3.272, "Q_barn": -0.0678, "natural_abundance_percent": 0.76, "tests_on_radicals": {"with s-like spin": {"all_electron_a_in_HSE06_MHz": 230, "VASP's_error_percent": {"HSE06": 1, "r²SCAN": -3, "PBEsol": 3}}, "with pure p spin": {"all_electron_a_in_HSE06_MHz": 34.3, "VASP's_error_percent": {"HSE06": -1, "r²SCAN": -18, "PBEsol": 18}}, "VASP's_error_in_b_in_HSE06_percent": 0}}, "²⁵Mg": {"I": "5/2", "γ/2π_MHz/T": -2.608, "Q_barn": 0.199, "natural_abundance_percent": 10.0, "tests_on_radicals": {"with s-like spin": {"all_electron_a_in_HSE06_MHz": -177, "VASP's_error_percent": {"HSE06": 0, "r²SCAN": -6, "PBEsol": 0}}, "VASP's_error_in_b_in_HSE06_percent": 1}}, "¹⁷O": {"I": "5/2", "γ/2π_MHz/T": -5.774, "Q_barn": -0.0256, "natural_abundance_percent": 0.038, "tests_on_radicals": {"with s-like spin": {"all_electron_a_in_HSE06_MHz": -275, "VASP's_error_percent": {"HSE06": 3, "r²SCAN": 15, "PBEsol": 6}}, "with pure p spin": {"all_electron_a_in_HSE06_MHz": -58.8, "VASP's_error_percent": {"HSE06": 5, "r²SCAN": 69, "PBEsol": 19}}, "VASP's_error_in_b_in_HSE06_percent": 2}}, "²⁹Si": {"I": "1/2", "γ/2π_MHz/T": -8.465, "natural_abundance_percent": 4.6832, "tests_on_radicals": {"with s-like spin": {"all_electron_a_in_HSE06_MHz": -416, "VASP's_error_percent": {"HSE06": 1, "r²SCAN": -5, "PBEsol": 2}}, "with pure p spin": {"all_electron_a_in_HSE06_MHz": -145, "VASP's_error_percent": {"HSE06": 3, "r²SCAN": -15, "PBEsol": 8}}, "VASP's_error_in_b_in_HSE06_percent": -1}}}, "about_the_shells": "No symmetry was imposed on the runs. The approximate point group has those of the crystal's operations that keep the nearby atoms within 0.07 Å (0.2 Å in a flexible network, if its bonds match), and the main spins and their couplings within 15%, in HSE06 or on a mesh if one was run. Spins and tensors are averaged over it, since the supercell and its k-point often have less symmetry than the defect. Where they split like nuclei by more than that, the group found is too low. A shell is the nuclei of one element that lie about as far from the defect's middle and whose principal values match within about 5% of the largest, by symmetry or by chance. Its values are their mean, and its place, neighbours and axis are those of one of them. Only the defect's own atoms, those with the most spin and the most strongly coupled are given, and none that lies nearly as close to the defect's image in the next cell. The values are for one frozen structure, whose spin can be gathered on fewer atoms than ESR finds. A real centre that hops or tunnels between like distortions shows their average, and one on another of the host's sites may differ.", "approximate_point_group": "C1", "shells": [{"nucleus": "³³S", "count": 1, "role": "the defect's own and the one with the most spin in HSE06", "place_Å": "-0.64 -1.40 0.51", "neighbours": "1 O at 1.59 Å and 1 Si at 2.32 Å", "spin_on_each_atom": {"HSE06": 0.676, "DD-PBE0": 0.712, "r²SCAN": 0.649, "PBEsol": 0.609}, "spin_in_its_sphere_in_HSE06": {"s": 0.021, "p": 0.444, "d": 0.007}, "isotropic_a_MHz": {"HSE06": 53.4, "DD-PBE0": 68.6, "r²SCAN": 86.8, "PBEsol": 36.5}, "axial_b_MHz": {"HSE06": 77.0, "DD-PBE0": 81.2, "r²SCAN": 73.7, "PBEsol": 68.6}, "principal_values_in_HSE06_MHz": [207, -26.2, -21.0], "axis_of_b_in_HSE06": "0.49 0.87 0.01", "quadrupole_coupling_eQVzz/h_MHz": {"HSE06": -36.5, "DD-PBE0": -35.8, "r²SCAN": -36.8, "PBEsol": -37.1}, "η_in_HSE06": 0.82}, {"nucleus": "²⁵Mg", "count": 1, "role": "the defect's own", "place_Å": "0.85 1.61 -0.28", "from_the_nearest_atom_with_the_most_spin_Å": 3.45, "neighbours": "4 O at 1.84 to 2.16 Å", "spin_on_each_atom": {"HSE06": -0.001, "DD-PBE0": -0.001, "r²SCAN": 0.0, "PBEsol": 0.001}, "isotropic_a_MHz": {"HSE06": 0.66, "DD-PBE0": 0.68, "r²SCAN": 0.71, "PBEsol": 0.6}, "axial_b_MHz": {"HSE06": -0.12, "DD-PBE0": -0.12, "r²SCAN": -0.11, "PBEsol": -0.12}, "principal_values_in_HSE06_MHz": [0.84, 0.72, 0.43], "axis_of_b_in_HSE06": "0.34 0.91 -0.25", "quadrupole_coupling_eQVzz/h_MHz": {"HSE06": 21.1, "DD-PBE0": 21.2, "r²SCAN": 21.1, "PBEsol": 19.9}, "η_in_HSE06": 0.63}, {"nucleus": "¹⁷O", "count": 1, "place_Å": "1.47 0.00 0.42", "from_the_nearest_atom_with_the_most_spin_Å": 2.53, "neighbours": "1 Si at 1.59 Å and 1 Mg at 1.86 Å", "spin_on_each_atom": {"HSE06": 0.12, "DD-PBE0": 0.102, "r²SCAN": 0.135, "PBEsol": 0.145}, "spin_in_its_sphere_in_HSE06": {"s": 0.006, "p": 0.1}, "isotropic_a_MHz": {"HSE06": -47.0, "DD-PBE0": -50.5, "r²SCAN": -53.3, "PBEsol": -39.6}, "core's_part_of_a_in_HSE06_MHz": 16.0, "axial_b_MHz": {"HSE06": -19.8, "DD-PBE0": -17.3, "r²SCAN": -22.1, "PBEsol": -22.3}, "principal_values_in_HSE06_MHz": [-86.7, -27.4, -27.0], "axis_of_b_in_HSE06": "0.90 0.37 -0.24", "quadrupole_coupling_eQVzz/h_MHz": {"HSE06": 2.55, "DD-PBE0": 2.41, "r²SCAN": 2.49, "PBEsol": 2.63}, "η_in_HSE06": 0.62}, {"nucleus": "¹⁷O", "count": 1, "place_Å": "-0.55 -1.54 -1.07", "from_the_nearest_atom_with_the_most_spin_Å": 1.59, "neighbours": "1 S at 1.59 Å and 1 Si at 1.72 Å", "spin_on_each_atom": {"HSE06": 0.131, "DD-PBE0": 0.126, "r²SCAN": 0.134, "PBEsol": 0.136}, "spin_in_its_sphere_in_HSE06": {"s": 0.003, "p": 0.107}, "isotropic_a_MHz": {"HSE06": -16.6, "DD-PBE0": -22.1, "r²SCAN": -23.9, "PBEsol": -7.35}, "core's_part_of_a_in_HSE06_MHz": 19.5, "axial_b_MHz": {"HSE06": -24.1, "DD-PBE0": -23.8, "r²SCAN": -23.7, "PBEsol": -23.7}, "principal_values_in_HSE06_MHz": [-64.8, 8.1, 7.08], "axis_of_b_in_HSE06": "0.51 0.86 -0.07", "quadrupole_coupling_eQVzz/h_MHz": {"HSE06": -10.3, "DD-PBE0": -10.6, "r²SCAN": -10.2, "PBEsol": -9.67}, "η_in_HSE06": 0.06}, {"nucleus": "¹⁷O", "count": 1, "place_Å": "-3.09 -1.91 2.19", "from_the_nearest_atom_with_the_most_spin_Å": 3.01, "neighbours": "2 Si at 1.61 to 1.64 Å", "spin_on_each_atom": {"HSE06": 0.015, "DD-PBE0": 0.014, "r²SCAN": 0.016, "PBEsol": 0.018}, "spin_in_its_sphere_in_HSE06": {"s": 0.002, "p": 0.009}, "isotropic_a_MHz": {"HSE06": -14.1, "DD-PBE0": -13.7, "r²SCAN": -15.5, "PBEsol": -14.8}, "core's_part_of_a_in_HSE06_MHz": 1.26, "axial_b_MHz": {"HSE06": -2.17, "DD-PBE0": -2.05, "r²SCAN": -2.42, "PBEsol": -2.41}, "principal_values_in_HSE06_MHz": [-18.4, -11.9, -11.8], "axis_of_b_in_HSE06": "0.74 -0.24 -0.63", "quadrupole_coupling_eQVzz/h_MHz": {"HSE06": -5.84, "DD-PBE0": -5.95, "r²SCAN": -5.58, "PBEsol": -5.49}, "η_in_HSE06": 0.24}, {"nucleus": "²⁹Si", "count": 1, "place_Å": "-2.64 -0.59 1.39", "from_the_nearest_atom_with_the_most_spin_Å": 2.32, "neighbours": "3 O at 1.59 to 1.61 Å and 1 S at 2.32 Å", "spin_on_each_atom": {"HSE06": 0.006, "DD-PBE0": 0.004, "r²SCAN": 0.003, "PBEsol": 0.009}, "spin_in_its_sphere_in_HSE06": {"s": -0.002, "p": -0.003, "d": 0.001}, "isotropic_a_MHz": {"HSE06": 15.8, "DD-PBE0": 18.0, "r²SCAN": 19.7, "PBEsol": 13.3}, "axial_b_MHz": {"HSE06": -0.9, "DD-PBE0": -0.88, "r²SCAN": -1.01, "PBEsol": -0.95}, "principal_values_in_HSE06_MHz": [17.5, 15.8, 14.0]}, {"nucleus": "¹⁷O", "count": 1, "place_Å": "-1.23 -4.29 0.43", "from_the_nearest_atom_with_the_most_spin_Å": 2.95, "neighbours": "2 Si at 1.62 Å", "spin_on_each_atom": {"HSE06": 0.02, "DD-PBE0": 0.019, "r²SCAN": 0.022, "PBEsol": 0.023}, "spin_in_its_sphere_in_HSE06": {"s": 0.001, "p": 0.011}, "isotropic_a_MHz": {"HSE06": -9.14, "DD-PBE0": -9.65, "r²SCAN": -10.8, "PBEsol": -8.55}, "core's_part_of_a_in_HSE06_MHz": 1.85, "axial_b_MHz": {"HSE06": -2.68, "DD-PBE0": -2.56, "r²SCAN": -3.07, "PBEsol": -3.01}, "principal_values_in_HSE06_MHz": [-14.5, -6.49, -6.42], "axis_of_b_in_HSE06": "0.06 0.99 0.11", "quadrupole_coupling_eQVzz/h_MHz": {"HSE06": -5.49, "DD-PBE0": -5.58, "r²SCAN": -5.24, "PBEsol": -5.18}, "η_in_HSE06": 0.21}, {"nucleus": "¹⁷O", "count": 1, "place_Å": "-0.90 1.37 -0.77", "from_the_nearest_atom_with_the_most_spin_Å": 3.06, "neighbours": "1 Si at 1.57 Å and 1 Mg at 1.84 Å", "spin_on_each_atom": {"HSE06": 0.009, "DD-PBE0": 0.008, "r²SCAN": 0.011, "PBEsol": 0.014}, "spin_in_its_sphere_in_HSE06": {"s": 0.001, "p": 0.006}, "isotropic_a_MHz": {"HSE06": -4.28, "DD-PBE0": -4.3, "r²SCAN": -5.32, "PBEsol": -4.71}, "core's_part_of_a_in_HSE06_MHz": 0.92, "axial_b_MHz": {"HSE06": -1.43, "DD-PBE0": -1.29, "r²SCAN": -1.72, "PBEsol": -1.94}, "principal_values_in_HSE06_MHz": [-7.14, -2.91, -2.77], "axis_of_b_in_HSE06": "-0.20 -0.68 0.71", "quadrupole_coupling_eQVzz/h_MHz": {"HSE06": -2.6, "DD-PBE0": -2.67, "r²SCAN": -2.34, "PBEsol": -2.37}, "η_in_HSE06": 0.56}], "agreement_between_methods": {"about": "Each is against HSE06. The overlap is 1 − Σ|s − s′|/Σ(|s| + |s′|) over all atoms, and is 1 where their spins are the same. The counts and the mean are over the shells above that have a principal value of 5 MHz or more in HSE06, and the mean is of the changes' sizes, in the principal value whose axis lies nearest to that of HSE06's largest.", "DD-PBE0": {"overlap_of_the_atoms'_spins": 0.96, "shells_with_the_same_sign_of_a": "7 of 7", "same_strongest_shell": true, "mean_change_in_the_largest_principal_value_percent": 6}, "r²SCAN": {"overlap_of_the_atoms'_spins": 0.97, "shells_with_the_same_sign_of_a": "7 of 7", "same_strongest_shell": true, "mean_change_in_the_largest_principal_value_percent": 16}, "PBEsol": {"overlap_of_the_atoms'_spins": 0.93, "shells_with_the_same_sign_of_a": "7 of 7", "same_strongest_shell": true, "mean_change_in_the_largest_principal_value_percent": 11}}, "host_crystal": {"space_group": "P3_221", "primitive_cell_Å": ["4.9192 0.0000 0.0000", "-2.4596 4.2602 0.0000", "0.0000 0.0000 5.4160"], "supercell_matrix": [[-2, 1, 0], [-2, -3, 0], [2, 1, 2]], "nearest_image_Å": 13}, "run_times": ["a rough start in PBEsol or PBEsol+U, an HSE06 relaxation, and the couplings in HSE06 and then in the three other methods, in VASP (144 atoms): 4,878 s on 16 vCPUs (AMD EPYC)."]}